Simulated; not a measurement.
{"film": "amorphous In–Ga oxide (In:Ga = 2:1)", "defect": "one H in an oxygen vacancy", "series": "Single H atoms in oxygen vacancies in amorphous In–Ga oxide (In:Ga = 2:1), from site to site", "method": "Plane-wave PAW DFT in our DFT code, at the one k-point (¼, ¼, ¼) and at the film's own fixed lattice. r²SCAN found the structures, with the middle of a smooth cutoff at 330 eV in the searches and then at 540 eV. HSE06, DD-PBE0 and HISS are single points at those structures, at 510 eV. DD-PBE0 has 1/ε∞ = 0.259 of exact exchange, by the film's calculated ε∞, and HISS is a double range-separated hybrid. An even number of electrons was relaxed without spin, and then tested for a lower magnetic state in r²SCAN, but in the hybrids only at saddles with a narrow gap. \"HSE06, relaxed\" is no single point, but has each structure converged again in HSE06. At each charge DFT relaxed starting structures about the site, and for a full shell that stayed there a learned potential proposed more. The lowest form at the site was taken, which needn't be the lowest in the cell. Where hops were searched, it then settled, step by step, into any lower minimum that it reaches with its electrons kept, either over less than 0.2 eV or, if that minimum is no hop away, by a way no higher than its lowest hop. Values are for the settled form unless they say otherwise. Only forms with the H on metal were searched, and a hydroxyl beside trapped electrons may lie lower. Further electrons count as the defect's if a metal within 4.2 Å of the H has a good share of them, so their trap may be a new bond beside it. Some starts at −1 moved metals or an O by 1 to 3 Å to make room for one, and how fast such a form arises is unknown. The learned potential followed up only the first round of those starts, and only where that gave a new or lower form. A formation energy has the Fermi level at the conduction edge, counts O from ½O₂ and H from ½H₂ at rest, and has Kumagai and Oba's correction for a charge's images. A level (q/q′) is the Fermi level at which those charges tie. Levels are counted from the same method's conduction edge in the perfect cell, with its atoms at rest, so a negative one is in the gap and a positive one in the band. That edge is at Γ, from a 2×2×2 mesh. Electrons that spread over more than a quarter of the atoms are the band's, and give no value. Atoms' shares and charges, lengths and harmonic wavenumbers are r²SCAN's. A free energy adds the ideal gas and three modes for each atom that comes or goes, and no other change in the film's vibrations or edges. To see whether the glass itself had relaxed, each full shell's form was undone, with any missing O put back in the best of up to 25 holes. A form one hop away wasn't, and may include such a gain. It's the end of one of the lowest few hops, and others may end lower. In, Ga and Zn count as bonded to O within 2.65, 2.35 and 2.5 Å, and to H within 2.45, 2.2 and 2.25. A bond to O is broken or made if it passes that by 0.15 Å on both sides. Coordinates are in Å from the O, the vacant site, the H or the middle of two H.", "film's_making": "The film is modelled by 8 cubic, periodic and stoichiometric cells of 180 atoms, with no surface and no hydrogen of their own. A learned potential cooled each from a melt, at 10 K/ps from 1,900 to 700 K, at no pressure. r²SCAN relaxed the cells to zero pressure, though a cube keeps a shear stress of about 1 GPa, and aged them: it put a vacancy (neutral, and +2) or a proton at each O, or a hydride beside each metal atom, relaxed, undid that and relaxed again, and kept any form that was over 0.04 eV lower with no O–O or metal–metal bond. A wider search can still find lower ones. A sputtered or ALD film isn't made so, and its structure may differ.", "known_errors": "At 34 sites r²SCAN's search was repeated with twice the effort and another seed. Of their 60 forms, 49 kept their energy within 0.05 eV. Seven came out lower, by up to 0.4 eV (about 30% of r²SCAN's gap), and four higher, by up to 0.75. Forms in five compositions were relaxed again in cells eight times as large, in r²SCAN at the lower cutoff and with no new search. Some bare vacancies then gave their electrons to the band, and fell by 0.4 to 1.5 eV (30% of r²SCAN's gap or more), so the small cell can hold forms that a film wouldn't. They were all three neutral ones whose filled level lay within 0.3 eV of the conduction edge, three of 13 from there to 0.7, and seven of nine at +1 within 0.6, but none of 13 deeper forms. With electrons kept at the defect, 39 levels moved by 0.05 eV (root mean square; 4% of that gap), and 81 formation energies by 0.06, but 20 others, in which more than five atoms move over 0.5 Å, by 0.18 (15%). At the same structures, 16 r²SCAN levels differed in VASP by 0.04 eV, and 40 formation energies by 0.07 (root mean squares; 3 and 5% of the gap). From each method's conduction edge, 29 levels lay on average 0.57 eV higher in r²SCAN than in the RPA with G₀W₀'s edge, and 0.40 higher in HSE06 (19 and 14% of G₀W₀'s gap). DD-PBE0's and HISS's differed from the RPA's by 2 and 5% of it (root mean squares), though their gaps are 17% wider. Those tests were made before starts that rearrange the film were added at −1. With about twice the starts, that form's energy then stayed within 0.05 eV at 11 of 16 sites, fell at two, by up to 0.7 eV (about half of r²SCAN's gap), and rose at three, by up to 0.5. In cells eight times as large, 20 forms with two electrons trapped beside one H were relaxed again too. Five of the nine whose filled level lay over r²SCAN's conduction edge or within 0.3 eV of it gave them to the band, but none of 11 deeper ones. With their electrons kept, their levels moved by 0.05 eV (root mean square; 3% of r²SCAN's gap). ", "lab_check": "We found no measured thermodynamic level or formation energy of this defect in an amorphous film, so those and their trends with composition are unchecked. In crystalline ZnO, r²SCAN makes H on an O site a shallow donor, as is observed. Five of hydrogen's harmonic wavenumbers in crystalline ZnO and In₂O₃ were 5.3% from measured ones in r²SCAN (root mean square, with the stretches' anharmonicity taken out), which just misses our bar of 5%. This defect's two were 8% low and 5% high. HSE06's gap of amorphous InGaZnO₄ is 21% under measured ones, and DD-PBE0's and HISS's are 8 to 9% over.", "cell": {"atoms": "In48 Ga24 O108", "side_Å": 13.21, "film's_density_g/cm³": 6.44}, "site": "cell 7, site 137 (In4), an O that was chosen at random, apart from its cell's others", "that_O_in_the_perfect_film": {"its_metals_(and_how_many_O_each_has)": "In at 2.12 Å (5 O), In at 2.15 Å (6 O), In at 2.24 Å (6 O), In at 2.26 Å (6 O)", "Bader_charge_e": -1.28, "electron's_potential_energy_over_the_mean_at_O_eV": -0.06, "atoms_within_3.5_Å_xyz": "O 0.00 0.00 0.00; In -1.23 1.38 1.02; In 0.62 -1.23 -1.65; In 0.67 -1.45 1.56; In 1.59 1.59 -0.22; O 2.10 0.46 1.44; O 0.76 -2.78 -0.23; O -2.45 0.24 -1.55; O 2.55 0.10 -1.53; O 0.16 2.90 0.66; O -2.04 -2.22 0.25; O -2.32 -0.13 2.16; O 0.29 -0.13 -3.41; Ga -2.79 -1.55 -1.27; O -1.30 -2.23 -2.27"}, "cell's_gap_eV": {"r²SCAN": 1.38, "HSE06": 2.38, "DD-PBE0": 3.15, "HISS": 3.3, "HSE06, relaxed": 2.45}, "calculated_static_permittivity_in_the_correction": 14.8, "charges": [{"charge": "+1", "starting_structures": "28", "hydrogen_is": "H on metal", "hydrogen": [{"nearest_O_Å": 2.568, "its_metals": "In at 1.99 Å (4 O), In at 2.11 Å (5 O), In at 2.31 Å (5 O)", "Bader_charge_e": -0.48}], "from_the_chosen_site_Å": 0.44, "film's_change": {"furthest_move": "O by 0.38 Å"}, "atoms_within_3.5_Å_xyz": "H 0.00 0.00 0.00; In -1.05 1.08 1.30; In 0.80 -1.43 -1.32; In 1.82 1.42 0.08; O 2.00 -0.03 1.62; O -2.26 -0.01 -1.23; O 0.32 2.61 0.94; O 2.70 -0.11 -1.21; In 0.93 -1.93 2.06; O 0.90 -2.91 0.16; O -1.83 -2.41 0.58; O 0.46 -0.37 -3.09; O -2.14 -0.41 2.42; Ga -2.63 -1.79 -0.94; O -1.12 -2.48 -1.92; In -1.45 0.38 -3.07; O 1.67 2.32 -1.88", "H's_wavenumbers_cm⁻¹": [1050, 870, 618], "formation_energy_eV": {"r²SCAN": 3.11, "HSE06": 3.07, "DD-PBE0": 3.42, "HISS": 3.72, "HSE06, relaxed": 3.1}, "of_which_the_images'_correction_in_r²SCAN_eV": 0.09, "to_add_for_a_free_energy_eV": {"for its H, against 0.05 bar of H₂": {"100 °C": 0.27}, "note": "Those two gases can't be in equilibrium together. In H₂, water sets a far lower potential for O, which wasn't calculated."}}, {"charge": "0", "starting_structures": "7, of which 7 gave electrons to the conduction band", "no_form": "r²SCAN found none here, and the hybrids weren't tried."}, {"charge": "−1", "starting_structures": "114, of which 77 gave electrons to the conduction band, 6 trapped their charge elsewhere in the film and 2 went to another place or bonding", "hydrogen_is": "H on metal", "hydrogen": [{"nearest_O_Å": 2.527, "its_metals": "In at 1.95 Å (5 O), In at 2.00 Å (5 O), In at 2.01 Å (4 O)", "Bader_charge_e": -0.5}], "trapped_electrons": {"of_the_highest_filled_level": "In with 4 O has 19% (and gains 0.66 e), Ga with 3 O has 17% (and gains 0.54 e)", "closest_of_those_metals": "In–Ga at 2.68 Å, against 3.54 in the perfect film"}, "from_the_chosen_site_Å": 0.87, "film's_change": {"furthest_move": "O by 1.88 Å", "move_over_0.5_Å": "8 O, 5 In and 2 Ga", "bonds_broken": "8 In–O and 3 Ga–O", "bonds_made": "8 In–O and 2 Ga–O"}, "atoms_within_3.5_Å_xyz": "H 0.00 0.00 0.00; In 0.69 -1.57 -0.92; In 1.57 1.15 0.46; In -1.50 0.69 1.15; O -2.47 -0.14 -0.53; O -0.02 2.10 1.46; O 0.13 -2.59 0.72; O 2.59 -0.37 -0.81; O 1.79 -0.23 2.07; O 0.40 -0.56 -2.74; O 1.40 2.04 -1.55; In -1.68 -0.30 -2.48; O -1.48 -2.27 -1.58; O -1.40 -0.63 2.81; In 0.39 -1.89 2.67", "H's_wavenumbers_cm⁻¹": [1388, 1167, 668], "trapped_electrons'_Kohn–Sham_level_eV": {"r²SCAN": -0.17, "HSE06": -0.72, "DD-PBE0": -1.44, "HISS": -1.27, "HSE06, relaxed": -0.94}, "formation_energy_eV": {"r²SCAN": 5.48, "HSE06": 5.0, "DD-PBE0": 4.69, "HISS": 4.93, "HSE06, relaxed": 4.94}, "of_which_the_images'_correction_in_r²SCAN_eV": 0.11, "to_add_for_a_free_energy_eV": {"note": "Those two gases can't be in equilibrium together. In H₂, water sets a far lower potential for O, which wasn't calculated."}}], "level_(+1/−1)_from_the_conduction_edge_eV": {"r²SCAN": 1.18, "HSE06": 0.97, "DD-PBE0": 0.63, "HISS": 0.61, "HSE06, relaxed": 0.92}, "stable_charge_at_the_conduction_edge,_before_any_hop": {"r²SCAN": "+1", "HSE06": "+1", "DD-PBE0": "+1", "HISS": "+1", "HSE06, relaxed": "+1"}, "those_methods_agree_on_it": true, "formation_energy_of_this_site's_vacancy_with_no_H,_before_any_settling_elsewhere,_by_charge_eV": {"+2": {"r²SCAN": 3.36, "HSE06": 3.41, "DD-PBE0": 4.11, "HISS": 4.44, "HSE06, relaxed": 3.5}, "0": {"r²SCAN": 3.76, "HSE06": 3.58, "DD-PBE0": 3.63, "HISS": 4.14, "HSE06, relaxed": 3.57}}, "energy_of_filling_it_from_H₂,_for_each_H,_with_electrons_at_the_conduction_edge_eV": {"from charge 0 to +1": {"r²SCAN": -0.65, "HSE06": -0.51, "DD-PBE0": -0.2, "HISS": -0.42, "HSE06, relaxed": -0.47}, "from charge +2 to +1": {"r²SCAN": -0.25, "HSE06": -0.34, "DD-PBE0": -0.69, "HISS": -0.73, "HSE06, relaxed": -0.4}}, "notes": ["At charge −1, in r²SCAN, the highest filled level lies over the conduction edge or within 0.3 eV of it, so in a larger cell the band may take its electrons.", "At charge −1, a start whose charge was trapped further off, and so doesn't count as this defect's, lay 0.4 eV lower in the search.", "At charge −1, the film doesn't go back once the defect is undone, but in r²SCAN stays 0.49 eV over where it began."], "note_on_the_runs": "A run of rough relaxations has up to four, with the time of all and the steps of the longest.", "run_times": ["rough r²SCAN relaxations of a search, in our DFT code, 13 runs (180 atoms): 61 to 431 s each on 8 vCPUs (AMD EPYC).", "relaxations with a learned potential, and not DFT, 2 runs (180 atoms): 4 to 7 s each on one shared H100.", "rough r²SCAN relaxations of a search, in our DFT code, 55 runs (180 atoms): 173 to 2,297 s each on 4 vCPUs (AMD EPYC, AMD EPYC 9755, Intel Xeon).", "r²SCAN relaxation and single point, in our DFT code, 4 runs (180 atoms): 184 to 586 s each on 8 vCPUs (AMD EPYC, AMD EPYC 9755, Intel Xeon).", "single points in HSE06, DD-PBE0, HISS, with the search for lower states, in our DFT code, 2 runs (180 atoms): 40 to 57 s each on one H100.", "HSE06 relaxation and single point, in our DFT code, 2 runs (180 atoms): 24 to 25 s each on one H100.", "single points in HSE06, DD-PBE0, HISS, with the search for lower states, in our DFT code, 2 runs (180 atoms): 40 to 48 s each on one H200.", "HSE06 relaxation and single point, in our DFT code, 2 runs (180 atoms): 25 s each on one H200.", "r²SCAN force constants by finite differences, in our DFT code, 3 runs (180 atoms): 163 to 340 s each on 8 vCPUs (AMD EPYC, AMD EPYC 9755).", "the molecule O₂ in each method, in our DFT code (2 atoms): 82 s on one H200.", "the molecule H₂ in each method, in our DFT code (2 atoms): 61 s on one H200.", "rough r²SCAN relaxations of a search, in our DFT code (180 atoms): 7 s on one H200.", "r²SCAN relaxation and single point, in our DFT code (180 atoms): 15 s on one H200.", "single points in r²SCAN, HSE06, DD-PBE0, HISS, with the search for lower states, in our DFT code (180 atoms): 129 s on one H200.", "single points in HSE06, with the search for lower states, in our DFT code (180 atoms): 40 s on one H200."]}